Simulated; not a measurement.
{"formula": "Ti2AlC", "space_group": "P6_3/mmc", "property": "the elastic constants, and the bulk, shear and Young's moduli, in a hybrid", "method": {"name": "small strains in a hybrid, starting from the crystal as relaxed in r²SCANh", "program": "dft", "run_in": "r²SCANh", "in_general": "The crystal is strained slightly along each independent direction, in the hybrid that relaxed it and its own magnetic order. Each cell's atoms are relaxed on a coarse k-mesh, and r²SCAN's change of stress on a fine one corrects for that, except in a magnetic or correlated insulator, or where a strain nearly closes r²SCAN's gap. The moduli are Hill's means at 0 K. The DFT code relaxes the crystal and each strained cell's atoms, and gives the stresses. Our own scripts combine them and fit the constants."}, "caution": "Some of these results are doubtful; see the notes after them.", "values": {"bulk_modulus_in_GPa": 152, "shear_modulus_in_GPa": 128, "Young's_modulus_in_GPa": 299}, "structure": {"cell": {"a": 3.048, "c": 13.683}, "sites": [["Ti", "4f", "1/3", "2/3", 0.5834], ["Al", "2c", "1/3", "2/3", 0.25], ["C", "2a", 0, 0, 0]], "relaxed_in": "r²SCANh", "starting_structure": "a calculated one from the Materials Project"}, "notes_on_the_results": {"notes": ["The DFT code strained the relaxed crystal in r²SCANh. Its largest moment is 0.06 μB. Its stresses are corrected for a coarse k-mesh by runs of r²SCAN. r²SCAN has next to no gap there, so a second coarse mesh checks that correction. With unscreened exchange a metal's shear constants may be further off.", "Elastic constants in GPa (atoms relaxed under strains of about 2%, x along a and y in the plane of a and b): C₁₁ = 337, C₁₂ = 71.8, C₁₃ = 61.2, C₃₃ = 304, C₄₄ = 123.", "A polycrystal, by Hill's mean: bulk modulus 152 GPa, shear modulus 128 GPa, Young's modulus 299 GPa, Poisson's ratio 0.17.", "With 162 k-points on the coarse mesh in place of 128, the bulk and shear moduli are 151 and 130 GPa, and single strains' stiffnesses move by up to 4%.", "Held at r²SCANh's lattice and not its own, and with its atoms relaxed, r²SCAN gives a bulk modulus of 151 GPa and a shear modulus of 125 GPa."], "on_the_method": {"caveats": ["The DFT code strained the relaxed crystal in r²SCANh. Its largest moment is 0.06 μB. Its stresses are corrected for a coarse k-mesh by runs of r²SCAN.", "r²SCAN has next to no gap there, so a second coarse mesh checks that correction. With unscreened exchange a metal's shear constants may be further off.", "With 162 k-points on the coarse mesh in place of 128, the bulk and shear moduli are 151 and 130 GPa, and single strains' stiffnesses move by up to 4%."]}}, "run_times": {"this_calculation": ["r²SCAN relaxation in a fixed cell for the elastic constants, 10 runs (8 atoms, 2,420 k-points, spin-polarised): from 23 s (3 steps) to 4.8 min (4 steps) on 16 vCPUs, summing to 21 min.", "r²SCANh relaxation in a fixed cell for the elastic constants, 10 runs (8 atoms, 128 k-points, spin-polarised, 4 steps): 86 s to 7.9 min each on 16 vCPUs, summing to 35 min.", "r²SCAN single point for the elastic constants, 12 runs (8 atoms): from 2 s (128 k-points) to 9 s (2,420 k-points) on 4 vCPUs (AMD EPYC), summing to 58 s.", "r²SCAN single point for the elastic constants, 2 runs (8 atoms, 2,420 k-points): 17 to 21 s each on 16 vCPUs (Intel Xeon).", "r²SCANh single point for the elastic constants, 4 runs (8 atoms, 162 k-points): 23 to 58 s each on 16 vCPUs, summing to 2.6 min.", "Together these used 16 vCPU-hours."]}}